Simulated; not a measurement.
{"formula": "Sr3HfGe2O9", "space_group": "P-3m1", "property": "orbital make-up of the electronic states", "method": {"name": "r²SCAN, with Löwdin's projections of the states", "program": "our DFT code", "known_error": "In our tests on 61 crystals, our DFT code and VASP agreed within 0.05 eV on a centre and 1 point on a share nine times in ten, but another choice of orbitals often changes a share by 10 to 60% of itself, and typically moves a centre by 0.1 eV, or by 0.3 for an early metal's d and 0.7 for a metal's p."}, "notes": ["Our DFT code projects the states on free atoms' orbitals, made orthogonal by Löwdin's method, and our own script averages over energy, so counts and shares are approximate.", "A shell's centre is the mean energy of the middle 80% of its filled states, over all its element's atoms, and its marks are the means around their 10% and 90% points. Its count includes its share of the bonds, so a formally empty shell has one too.", "What a shell has below the lowest energy that is counted, as in the 2s bands of N, O and F, is left out, so its count can be short.", "Energies are from the valence-band top, and states are counted down to −12 eV, or −17 for Ge 4s. A shell may have gaps between its marks, so its centre is a mean and needn't be a level. Weight in a distant band can pull a mark far out, and the centre too.", "The shares of the highest filled and the lowest empty state are means over any states that are degenerate with them. Those within 0.3 eV can differ, since a flatter band nearby can outweigh that state.", "The rest of the states lies in shells that aren't named, such as most elements' outer s, or in no orbital, as between the atoms. Most metals' empty p shells aren't projected on, so their neighbours' counts and shares take in part of that weight.", "The empty d shell of Sr is projected on for the shares, and not for the counts.", "The d shell of Sr is wide enough to take in part of the neighbours' states, so its weight in the filled states can be too high.", "These states are calculated without spin–orbit coupling, which would split Hf 5d.", "The remaining notes are on the crystal's structure and ground state.", "The gap in r²SCAN is typically 20 to 30% too narrow, by our tests."], "structure": {"cell": {"a": 5.513, "c": 6.781}, "sites": [["Sr", "1a", 0, 0, 0], ["Sr", "2d", "1/3", "2/3", 0.3199], ["Hf", "1b", 0, 0, 0.5], ["Ge", "2d", "1/3", "2/3", 0.8369], ["O", "3e", 0.5, 0, 0], ["O", "6i", 0.1733, 0.8267, 0.6775]], "relaxed_in": "r²SCAN", "starting_structure": "a calculated one from the Alexandria database"}, "values": {"filled_shells": {"Hf 5d": {"electrons_per_atom": 1.9, "centre_eV": -3.45, "lower_mark_eV": -5.6, "upper_mark_eV": -1.8}, "Ge 4s": {"electrons_per_atom": 0.6, "centre_eV": -7.87, "lower_mark_eV": -9.1, "upper_mark_eV": -5.9}, "Ge 4p": {"electrons_per_atom": 1.0, "centre_eV": -4.79, "lower_mark_eV": -6.3, "upper_mark_eV": -2.8}, "O 2p": {"electrons_per_atom": 5.1, "centre_eV": -2.3, "lower_mark_eV": -5.3, "upper_mark_eV": -0.6}}, "shares_within_0.3_eV_of_the_valence_band_top_percent": {"O 2p": 97, "Sr 4d": 2, "the rest": 1}, "shares_within_0.3_eV_of_the_conduction_band_bottom_percent": {"Ge 4s": 47, "O 2p": 14, "Ge 4p": 10, "Hf 5d": 2, "the rest": 28}, "shares_of_the_highest_filled_state_percent": {"O 2p": 99, "the rest": 1}, "shares_of_the_lowest_empty_state_percent": {"Ge 4s": 47, "O 2p": 11, "Ge 4p": 9, "Hf 5d": 2, "the rest": 30}}, "ground_state": {"method": "r²SCAN", "program": "our DFT code", "energy_above_hull_meV_per_atom": 36, "magnetic_order": "none"}, "run_times": {"this_property": ["Our DFT code, r²SCAN single point with density of states, 2 runs (15 atoms, 144 k-points, 1,152-point k-mesh for the density of states): 15 s each on 16 vCPUs (AMD EPYC).", "Of these, the runs added for the analysis of the shells (methods run: r²SCAN) used 4.0 vCPU-minutes.", "Of these, the runs added for the analysis of the band edges (methods run: r²SCAN) used 4.0 vCPU-minutes.", "A calculation may also rest on runs that weren't added for it."]}}